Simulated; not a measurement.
{"material": "perovskite SrZrO₃ with 1 In for Zr and 1 Nb for Zr in 8 formula units, in the lowest arrangement found, stress-free", "wanted": "its permittivity, soft modes and gap, as a capacitor's dielectric", "series": ["perovskite SrMO₃ with 1 In for M and 1 Nb for M in 8 formula units, in the lowest arrangement found, stress-free: M changes", "perovskite SrZrO₃ with 1 M for Zr and 1 Nb for Zr in 8 formula units, in the lowest arrangement found, stress-free: M changes", "perovskite AZrO₃ with 1 In for Zr and 1 Nb for Zr in 8 formula units, in the lowest arrangement found, stress-free: A changes", "perovskite SrZrO₃ with 1 In for Zr and 1 M for Zr in 8 formula units, in the lowest arrangement found, stress-free: M changes", "perovskite SrZrO₃ with 1 In for Zr in 8 formula units, made neutral, in the lowest arrangement found, stress-free: what makes it neutral changes"], "method": "Plane-wave PAW DFT in VASP 6.6.1 (a patched build, r10), at 0 K and without spin, in a neutral periodic cell, Sr₈Zr₆InNbO₂₄. It has a cutoff of 600 eV, mostly the GW potentials, a correction for Pulay stress, and 8 k-points, moved a quarter of a step off Γ. The learned potential PET-MAD relaxed all 3 distinct arrangements of the added and missing atoms. It then searched for distortions from 40 shaken starts, and PBEsol relaxed its lowest 3 minima and went on from the lowest. As the cell repeats, its added Nb and In atoms form endless rows of sites under 4 Å apart. Each functional relaxed the atoms and the lattice itself, and went on downhill wherever a vibration at Γ was unstable, alone or with a strain, whose stiffness was taken from the learned potential. So only distortions with this cell's period were tried. Force constants are by central differences: along all 117 directions in PBEsol, and along the soft and polar ones (21 in r²SCAN+rVV10 and 22 in the LDA) in the others, with PBEsol's between the rest. Optical permittivities and Born charges are by perturbation theory, which VASP doesn't have for meta-GGAs. So each permittivity that is labelled r²SCAN+rVV10 has that functional's structure and forces, but PBEsol's optical part and Born charges on that structure. For fields of 1 MV/cm, the atoms are relaxed at fixed strain under the field's forces on their zero-field Born charges, with the symmetry that the field leaves. Gaps are on a finer mesh through Γ. A hybrid's is for the r²SCAN+rVV10 structure, as PBEsol's gap there plus the hybrid's change from it on a coarse mesh. The dielectric-dependent hybrid is PBE0 with its share of exact exchange set to 1 over PBEsol's mean optical permittivity there.", "definitions": "Permittivities are relative and at fixed strain, for one domain with classical ions at 0 K, and have no part from moving walls, hopping defects or carriers. a, b and c are the conventional axes of the ideal perovskite structure, as this cell deforms them. Where it shears them, values along a, b and c are along the three perpendicular directions that lie nearest to them. A mean is a third of the trace. A numerical range is for every force constant being 0.1 eV/Å² stiffer or softer, and a permittivity is given as over a value where a direction that carries a dipole is too flat to resolve. The permittivity between two fields is the change in electric displacement over the change in field, each applied to the relaxed cell. An axis's soft mode is the lowest transverse vibration that gives at least a tenth of the ions' permittivity along it, or else the one that gives most. Where several give about a tenth, a slight change in the forces can change which that is. A negative frequency is an imaginary one. A polar distortion is one that allows a polarisation which the ions on their ideal sites wouldn't, and may be only a dopant's off-centring. Shifts are from the nearest ideal sites, less the anions' mean shift. Their polarisation has no part from the electrons, and includes that of the atoms that move around a dopant or vacancy, which isn't ferroelectricity. Space groups hold within 0.012 Å, and coordinations are Hoppe's effective ones. A cell's framework is the bonds of the cations on Zr's sites, up to 1.3 times each one's mean length. The cell counts as its phase while it keeps most of the ideal framework's bonds, gains few others, and keeps roughly its shape, so it may be tilted, distorted, or rebuilt around a dopant.", "known_errors": ["Against measurements, where the first method is judged by marks that were set beforehand. In these checks alone, a cell with any polar distortion counts as having a 1/ε of 0, since none of the measured crystals is ferroelectric.", "1/ε of zirconates, hafnates, scandates and like perovskites at room temperature, in r²SCAN+rVV10, PBEsol and the LDA: 22 values are off by a mean 10%, 13% and 11%, or with signs −2.5%, −8% and −2.3% (mark 20%). That passes.", "1/ε between undoped oxides or their axes, in r²SCAN+rVV10, PBEsol and the LDA: 20 changes are off by 23%, 24% and 26% of their mean size (mark 50%); the sign is right in 20, 20 and 20 of 20 (mark 80%). That passes. Scored again afterwards, with each polar cell's own permittivity: 20 changes are off by 24%, 26% and 26% of their mean size; the sign is right in 20, 19 and 20 of 20.", "1/ε with doping or alloying, in rutile, perovskites and MgO, where Al in rutile has only a sign, in r²SCAN+rVV10, PBEsol and the LDA: 7 changes are off by 132%, 122% and 136% of their mean size (mark 50%); the sign is right in 8, 5 and 7 of 10 (mark 80%). That misses. Scored again afterwards, with each polar cell's own permittivity: 7 changes are off by 62%, 72% and 63% of their mean size; the sign is right in 8, 6 and 7 of 10.", "The permittivity in a field has no check against measurements for such oxides.", "Undoped oxides' soft modes at room temperature, in r²SCAN+rVV10, PBEsol and the LDA: 11 values are off by a mean 17%, 27% and 15%, or with signs −14%, −27% and −9% (mark 15%). That misses.", "Undoped oxides' lattice constants at room temperature, in r²SCAN+rVV10, PBEsol and the LDA: 12 values are off by a mean 0.2%, 0.3% and 1.2%, or with signs −0.2%, −0.3% and −1.2% (mark 0.5%). That passes.", "Undoped oxides' optical permittivity, which for the first method is PBEsol's on its structure, in r²SCAN+rVV10, PBEsol and the LDA: 7 values are off by a mean 15%, 16% and 15%, or with signs 15%, 16% and 15% (mark 10%). That misses.", "Undoped oxides' gaps, mostly optical ones, in HSE06, the dielectric-dependent hybrid, r²SCAN+rVV10, PBEsol and the LDA: 18 values are off by a mean 8%, 6%, 29%, 42% and 40%, or with signs −2.6%, 3.0%, −29%, −42% and −40% (mark 10%); 11 changes are off by 38%, 20%, 38%, 48% and 43% of their mean size (mark 50%); the sign is right in 10, 11, 10, 9 and 10 of 11 (mark 80%). That passes.", "A ferroelectric cell's permittivity is that of one frozen domain. So a dopant or strain that makes it more polar can lower it here, and yet raise it at room temperature, by bringing the Curie point nearer. No such permittivity has a check against measurements.", "A finer k-mesh moved a soft mode's force constant by up to 0.1 eV/Å² in rutile, anatase and SrTiO₃, which is about 3% of a permittivity of 100, and 30% of one of 1,000. Equivalent axes can differ by as much. Four cases were repeated whole on finer meshes, which moved their gaps by under 1%.", "In the first 63 repeats in Quantum ESPRESSO, with other potentials, PBEsol's 1/ε differed by a median 3%. Soft crystals differed more: KTaO₃'s permittivity was about 330 here and 2,500 there, and BaO's 109 and 75.", "A doped cell is one arrangement, and not an average over them. So the arrangement, and the cell's shape, can decide the sign of a change, and of a trend with the share.", "The learned potential slightly favours polar forms. Of the first 135 cells that were searched again from another seed, two ended lower, by 1 and 4 meV per formula unit. "], "static_permittivity_along_a_b_c": {"r²SCAN+rVV10": [43.5, 31.8, 43.7], "PBEsol": [46.8, 33.7, 48.9], "LDA": [37.4, 29.9, 39.8]}, "mean_static_permittivity": {"r²SCAN+rVV10": 39.6, "PBEsol": 43.1, "LDA": 35.7}, "optical_permittivity_along_a_b_c": {"PBEsol on the r²SCAN+rVV10 structure": [4.72, 4.71, 4.7], "PBEsol": [4.72, 4.72, 4.7], "LDA": [4.71, 4.71, 4.68]}, "along c (the most polarisable axis in PBEsol)": {"static_permittivity's_numerical_range": {"r²SCAN+rVV10": [42.1, 45.4], "PBEsol": [46.8, 51.3], "LDA": [38.4, 41.4]}, "permittivity_between_fields_of_±1_MV_per_cm": {"r²SCAN+rVV10": 43.4, "PBEsol": 48.4, "LDA": 39.5}, "polarisation_gained_in_each_field_uC_per_cm2": {"r²SCAN+rVV10": [3.76, 3.76], "PBEsol": [4.2, 4.2], "LDA": [3.41, 3.41]}, "energy_stored_in_each_field_J_per_cm3": {"r²SCAN+rVV10": [1.86, 1.86], "PBEsol": [2.08, 2.08], "LDA": [1.71, 1.71]}}, "soft_mode_along_a_b_c_per_cm": {"r²SCAN+rVV10": [95, 205, 110], "PBEsol": [91, 149, 103], "LDA": [102, 155, 113]}, "its_share_of_the_ions'_permittivity": {"r²SCAN+rVV10": [0.19, 0.18, 0.21], "PBEsol": [0.17, 0.11, 0.14], "LDA": [0.12, 0.12, 0.15]}, "the_cell's_lowest_and_highest_optical_vibration_per_cm": {"PBEsol": [67, 777]}, "gap_eV": {"r²SCAN+rVV10": 3.23, "PBEsol": 2.82, "LDA": 2.79, "HSE06": 4.27, "dielectric-dependent hybrid": 4.68}, "dielectric-dependent_hybrid's_share_of_exact_exchange": 0.212, "space_group": {"r²SCAN+rVV10": "P-1", "PBEsol": "P-1", "LDA": "P-1"}, "a_b_c_A": {"r²SCAN+rVV10": [4.09, 4.099, 4.082], "PBEsol": [4.081, 4.091, 4.071], "LDA": [4.047, 4.056, 4.034]}, "angles_deg": {"r²SCAN+rVV10": [90.0, 90.0, 90.4], "PBEsol": [90.0, 89.9, 90.5], "LDA": [90.0, 89.9, 90.6]}, "volume_per_formula_unit_A3": {"r²SCAN+rVV10": 68.42, "PBEsol": 67.97, "LDA": 66.23}, "mean_polar_shift_of_Zr_along_a_b_c_A": {"r²SCAN+rVV10": [0.0, 0.0, 0.0], "PBEsol": [0.0, 0.0, 0.0], "LDA": [0.0, 0.0, 0.0]}, "mean_angle_at_the_anions_that_join_octahedra_deg": {"r²SCAN+rVV10": 156.0, "PBEsol": 155.3, "LDA": 154.5}, "what_explains_them_in_r²SCAN+rVV10": {"by_element": {"Sr": {"mean_bond_A": 2.671, "shortest_bond_A": 2.478, "coordination": 7.9, "largest_shift_A": 0.22, "mean_PBEsol_born_charge_along_a_b_c_e": [2.51, 2.55, 2.46]}, "Zr": {"mean_bond_A": 2.094, "shortest_bond_A": 2.057, "coordination": 6.0, "largest_shift_A": 0.0, "mean_PBEsol_born_charge_along_a_b_c_e": [5.92, 5.92, 5.94]}, "Nb": {"mean_bond_A": 1.997, "shortest_bond_A": 1.961, "coordination": 6.0, "largest_shift_A": 0.0, "mean_PBEsol_born_charge_along_a_b_c_e": [7.22, 6.65, 7.29]}, "In": {"mean_bond_A": 2.148, "shortest_bond_A": 2.118, "coordination": 5.9, "largest_shift_A": 0.0, "mean_PBEsol_born_charge_along_a_b_c_e": [3.76, 4.11, 3.73]}, "O": {"largest_shift_A": 0.46, "mean_PBEsol_born_charge_along_a_b_c_e": [-2.77, -2.78, -2.76]}}, "framework's_bonds": {"ideal": 48, "lost": 0, "new": 0}, "valence_edge": {"over_the_mean_potential_at_the_oxygen_cores_eV": 121.89, "elements'_shares": {"O": 0.86, "In": 0.1}}, "conduction_edge": {"over_the_mean_potential_at_the_oxygen_cores_eV": 125.12, "elements'_shares": {"Nb": 0.55, "Zr": 0.3, "O": 0.12}}}, "changes": {"from": "perovskite SrZrO₃, stress-free", "1000 over the mean static permittivity": {"r²SCAN+rVV10": -3.9, "PBEsol": -3.6, "LDA": -2.5, "methods_agree_on_the_sign": "yes"}, "the permittivity between fields of ±1 MV/cm along the most polarisable axis": {"r²SCAN+rVV10": 7.5, "PBEsol": 9.0, "LDA": 4.4, "methods_agree_on_the_sign": "yes"}, "the gap, in eV": {"r²SCAN+rVV10": -1.07, "PBEsol": -0.94, "LDA": -1.01, "HSE06": -1.08, "dielectric-dependent hybrid": -1.09, "methods_agree_on_the_sign": "yes"}}, "a_further_search": "A search three times as long as the first, from another seed, ended no more than 0.5 meV per formula unit lower in PBEsol.", "r²SCAN+rVV10_structure": {"cell_A": [[8.18, -0.028, 0.003], [-0.028, 8.197, -0.001], [0.003, -0.001, 8.163]], "fractional_positions": {"Sr": "0.0214 0.9848 0.9968; 0.9836 0.0094 0.5014; 0.0135 0.4875 0.9983; 0.9895 0.5228 0.5020; 0.5105 0.9772 0.9980; 0.4865 0.0125 0.5017; 0.5164 0.4906 0.9986; 0.4786 0.5152 0.5032", "Zr": "0.2500 0.2500 0.2500; 0.2500 0.7500 0.2500; 0.7500 0.2500 0.2500; 0.7500 0.2500 0.7500; 0.7500 0.7500 0.2500; 0.7500 0.7500 0.7500", "Nb": "0.2500 0.2500 0.7500", "In": "0.2500 0.7500 0.7500", "O": "0.2753 0.2915 0.9925; 0.0010 0.2108 0.2119; 0.2885 0.0022 0.2145; 0.2247 0.2085 0.5075; 0.0075 0.2165 0.7845; 0.2846 0.0164 0.7863; 0.2022 0.7251 0.0038; 0.9995 0.7870 0.2910; 0.2115 0.4978 0.2855; 0.2978 0.7749 0.4962; 0.9962 0.7840 0.7086; 0.2154 0.4836 0.7137; 0.7043 0.2194 0.9989; 0.4990 0.2892 0.2881; 0.7123 0.0004 0.2913; 0.7957 0.2806 0.5011; 0.4925 0.2835 0.7155; 0.7161 0.0020 0.7093; 0.7800 0.7981 0.0006; 0.5005 0.7130 0.2090; 0.7877 0.4996 0.2087; 0.7200 0.7019 0.4994; 0.5038 0.7160 0.7914; 0.7839 0.4980 0.7907"}}, "run_times": ["a search with the learned potential PET-MAD, 2 runs (40 atoms): 136 to 202 s each on 16 vCPUs (Intel Xeon).", "PBEsol relaxation in VASP, 10 runs (40 atoms): 273 to 587 s each on 32 vCPUs (AMD EPYC, Intel Xeon).", "PBEsol forces on displaced atoms in VASP, 8 runs (40 atoms): 1,325 to 2,021 s each on 32 vCPUs (AMD EPYC, Intel Xeon).", "r²SCAN+rVV10 relaxation in VASP (40 atoms): 1,474 s on 32 vCPUs (AMD EPYC).", "PBEsol permittivity and Born charges by perturbation theory in VASP, 2 runs (40 atoms): 3,958 to 10,360 s each on 32 vCPUs (AMD EPYC, Intel Xeon).", "r²SCAN+rVV10 forces on displaced atoms in VASP, 7 runs (40 atoms): 917 to 1,508 s each on 32 vCPUs (AMD EPYC).", "r²SCAN+rVV10 relaxation under constant forces in VASP (40 atoms): 1,480 s on 32 vCPUs (AMD EPYC).", "r²SCAN+rVV10 levels on a fine mesh in VASP (40 atoms): 1,588 s on 32 vCPUs (Intel Xeon).", "PBEsol relaxation under constant forces in VASP (40 atoms): 448 s on 32 vCPUs (AMD EPYC).", "PBEsol levels on a fine mesh in VASP, 2 runs (40 atoms): 501 to 629 s each on 32 vCPUs (Intel Xeon).", "LDA relaxation in VASP (40 atoms): 346 s on 32 vCPUs (Intel Xeon).", "LDA forces on displaced atoms in VASP, 4 runs (40 atoms): 382 to 1,224 s each on 32 vCPUs (AMD EPYC).", "LDA permittivity and Born charges by perturbation theory in VASP (40 atoms): 3,389 s on 32 vCPUs (AMD EPYC).", "LDA relaxation under constant forces in VASP (40 atoms): 418 s on 32 vCPUs (AMD EPYC).", "LDA levels on a fine mesh in VASP (40 atoms): 468 s on 32 vCPUs (Intel Xeon).", "HSE06 single point in VASP (40 atoms): 1,111 s on 32 vCPUs (AMD EPYC).", "dielectric-dependent hybrid single point in VASP (40 atoms): 1,314 s on 32 vCPUs (Intel Xeon)."]}